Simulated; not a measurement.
{"fragment": "Ta(NH2)I3", "formula": "TaH2NI3", "face": "ε-TaN(10-11)", "about": "Part of a network of reactions for the thermal atomic layer deposition of TaN on itself. The slab was cut from the crystal at rev-vdW-DF2's lattice (a = 5.210, c = 2.913 Å), and is 9.2 Å thick, with its lowest 58% of atoms held and N outermost. In rev-vdW-DF2 it had the lowest surface energy of 12 endings with the film's own formula, of 4 low-index faces that aren't polar, each in its smallest cell. In rev-vdW-DF2's tests of this slab with Cl, CO and an adatom, a finer k-mesh than the energies' moved an energy of adsorption by up to 0.02 eV (0.7%), a wider cell (where the site was the same) by 0.006 eV (0.3%), and more held layers by 0.03 eV (1.1%), where the percentages are of those energies' mean size. Vibrations are taken on a rigid slab, so by the reduced mass the stretch of a bond to one of its N, other than H's, can be a quarter or more too low. The film is taken to be this form of the crystal, though it may grow in another, or be amorphous.", "method": "Plane-wave PAW DFT. rev-vdW-DF2 made the structures and vibrations, from starts that learned potentials proposed, and r²SCAN+rVV10, optB88-vdW and RPBE are single points on those structures. optB88-vdW is close kin to rev-vdW-DF2, so their agreement shows little, and RPBE has no dispersion, so it binds large fragments too weakly. A star marks what is adsorbed. Each fragment is alone in its cell on a clean face, where a film that grows is crowded and rough. Energies are electronic, with no zero-point energy unless they say so. The slab is Ta48N48, with its lowest 56 atoms held, in a cell of 1.12 nm² by 25 Å, with a dipole correction. Its k-mesh is 2×2 shifted for structures and 3×3 shifted for energies, which are extrapolated from a Gaussian smearing of 0.2 eV. Each energy had a search for lower electronic states. rev-vdW-DF2's also tested for a magnet, and the other methods have spin only where it found one. Free molecules and solids were relaxed in rev-vdW-DF2 too, in cells and meshes of their own, and each method has one cutoff for them and the slab. Atoms count as bonded within 1.22 times the sum of their covalent radii plus 0.1 Å, and hollows of different stacking aren't told apart. Wavenumbers are with the slab held still, so by the reduced mass the stretch of a bond to one of its atoms is too low, by up to about half where that atom is much the lighter.", "search": "The learned potential PET-MAD relaxed 112 starts, which were made by docking it at random sites. It then tried 96 changes to the lowest. Another learned potential relaxed 144 more starts. DFT relaxed 6 of the proposed structures.", "known_errors": ["Against 9 binding energies of H, O and small molecules on Ru, Rh and Ir, derived from measurements, the mean absolute error was 0.33 eV (29% of the mean size) in rev-vdW-DF2, 0.49 (43%) in r²SCAN+rVV10, 0.33 (29%) in optB88-vdW and 0.29 (25%) in RPBE. In rev-vdW-DF2, all of them were too strong. RPBE's error is mostly that of NH₃ and two alkanes, which it binds too weakly or not at all. In rev-vdW-DF2, 7 differences between them of over 0.2 eV (0.61 on average) were 25% off, and 100% had the right sign. So rev-vdW-DF2 missed our pass mark (0.2 eV and 25%, with differences under 50% off and 85% right in sign). Trends between faces are barely tested. No measured case had a halogen, a precursor or a large ligand, or was on Mo or a compound.", "In all 26 whole reactions that were checked against tabulated enthalpies (of metal halides, carbonyls and RuO₄), all four methods put the way from the gaseous precursor to the film too far uphill, by a mean 1.6 to 1.9 eV a molecule (47% to 57% of the mean size). Their spread doesn't show this error, and how it's shared among the steps is unknown.", "A random 75 early fragments were searched again, about three times as hard and from another seed. In rev-vdW-DF2 that found a state over 0.1 eV lower (3% of a mean formation energy) in 6 of them, by at most 0.8 eV. The larger ones among them had had about 50 to 65 starts on PET-MAD, where later ones have 112."], "first_starts_that_became_something_else_on_PET-MAD": {"Ta(NH2)I2* + I*": 36, "Ta(NH2)I* + 2 I*": 8, "TaI3* + NH2*": 2, "TaI2* + NH2* + I*": 2}, "formation_energy_eV": {"reaction": "Ta(solid) + 3 HI(g) + NH3(g) → Ta(NH2)I3* + 2 H2(g)", "rev-vdW-DF2": -7.55, "r²SCAN+rVV10": -8.13, "optB88-vdW": -7.86, "RPBE": -5.4, "range": "2.73 eV, 38% of their mean size (0.58 eV without RPBE)", "signs": "agree"}, "in_rev-vdW-DF2": {"bonded": "Ta to 2 N and 4 Ta; I to 2 Ta; I to 1 Ta (×2); N to 1 Ta", "bonds_to_the_slab_Å": {"Ta1–N(s)": [2.05, 2.64], "Ta1–Ta(s)": [2.59, 3.46, 3.48, 3.55], "I2–Ta(s)": [2.92, 3.25], "I3–Ta(s)": [2.85], "I4–Ta(s)": [2.92], "N5–Ta(s)": [2.35]}, "own_bonds_Å": {"Ta1–I2": 3.11, "Ta1–I3": 2.88, "Ta1–I4": 3.01, "Ta1–N5": 2.16, "N5–H6": 1.03, "N5–H7": 1.02}, "bader_charge_e": -0.55, "bader_charges_e": {"Ta1": 1.49, "I2": -0.5, "I3": -0.49, "I4": -0.5, "N5": -1.26, "H6": 0.37, "H7": 0.35}, "work_function_eV": {"clean": 4.28, "with_it": 4.14}, "d_band_centre_of_the_bonded_atoms_when_clean_eV": 0.89, "largest_move_of_a_slab_atom_Å": 0.17, "wavenumbers_cm-1": "32 42 48 59 65 74 97 103 113 124 136 174 265 307 445 575 743 761 1503 3341 3427", "structure_Å": "Ta1 0.00 0.00 1.20; I2 2.66 -1.47 1.86; I3 -2.17 1.63 2.16; I4 -1.74 -2.14 2.40; N5 1.29 1.70 1.49; H6 0.85 2.48 2.00; H7 2.21 1.54 1.92; Ta(s) -0.47 -0.09 -1.35; Ta(s) 1.48 2.48 -0.72; N(s) 1.59 0.45 -0.86; Ta(s) -1.70 -2.62 -0.48; Ta(s) -1.69 2.52 -0.50; N(s) 0.05 -1.67 0.00; Ta(s) 1.50 -2.74 -0.90; Ta(s) 3.70 -0.11 -0.51"}, "doubts": ["Some of these results are doubtful; see the notes after them."], "notes_on_the_results": {"doubts": ["In DFT 5 of its 6 starts didn't stay whole, and the lowest of those became Ta(NH2)I* + 2 I*, so this minimum may be a high and short-lived one, whose energy is no guide to how strongly the face binds it."]}, "run_times": ["a search for a fragment's poses with the learned potential PET-MAD (103 atoms): 1,172 s on 16 vCPUs (Intel Xeon).", "relaxations with a learned potential, and not DFT (103 atoms): 39 s on one shared H100.", "rev-vdW-DF2 relaxation of a slab, 7 runs (96 to 103 atoms): 72 to 1,516 s each on 16 vCPUs (AMD EPYC, Intel Xeon).", "rev-vdW-DF2 single point on a slab, with a search for lower electronic states, 3 runs (96 to 103 atoms): 51 to 1,028 s each on 16 vCPUs (AMD EPYC, Intel Xeon).", "r²SCAN+rVV10 single point on a slab, with a search for lower electronic states, 2 runs (96 to 103 atoms): 492 to 514 s each on 16 vCPUs (Intel Xeon).", "optB88-vdW single point on a slab, with a search for lower electronic states, 2 runs (96 to 103 atoms): 78 to 320 s each on 16 vCPUs (AMD EPYC, Intel Xeon).", "RPBE single point on a slab, with a search for lower electronic states, 2 runs (96 to 103 atoms): 153 to 312 s each on 16 vCPUs (Intel Xeon).", "rev-vdW-DF2 force constants of an adsorbate by finite differences in the DFT code, 2 runs (103 atoms): 524 to 559 s each on 16 vCPUs (AMD EPYC)."]}